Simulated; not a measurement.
{"formula": "BiInCl4", "space_group": "C2/c", "property": "band gap", "method": {"name": "HSE06, without phonons or spin–orbit coupling, but for the values that name the coupling", "program": "dft", "known_error": "In our tests on 56 compounds of Tl, Pb or Bi, HSE06 without spin–orbit coupling missed the measured gap by 0.5 eV on average, and was usually too wide."}, "notes": ["The change that spin–orbit coupling makes to the gap is from HSE06 made self-consistent with it.", "In our tests on 16 gaps under 4 eV, HSE06 with the coupling was 0.2 eV narrower than measured on average, and it can be 1 eV narrower in an ionic crystal.", "Coordinates of k are in the reciprocal axes of the conventional cell."], "caution": "The crystal's structure or ground state is in some doubt; see the notes after the results.", "values": {"band_gap_eV": 3.01, "gap_type": "indirect", "valence_top_at": "Γ", "conduction_bottom_at": "zone-boundary point k = (0, 1, 0)", "least_direct_gap_eV": 3.19, "least_direct_gap_at": "zone-boundary point k = (0, 1, 0)", "band_gap_with_spin_orbit_eV": 2.32, "least_direct_gap_with_spin_orbit_eV": 2.5}, "structure": {"cell": {"a": 10.416, "b": 14.672, "c": 6.782, "beta": 129.13}, "sites": [["Bi", "4e", 0, 0.0734, 0.25], ["In", "4e", 0, 0.3592, 0.25], ["Cl", "8f", 0.2123, 0.0562, 0.7679], ["Cl", "8f", 0.1579, 0.1983, 0.2027]], "relaxed_in": "r²SCAN+rVV10", "starting_structure": "a calculated one from the Alexandria database"}, "ground_state": {"method": "r²SCAN+rVV10", "program": "dft", "energy_above_hull_meV_per_atom": 142, "band_gap_eV": 2.58, "band_gap_with_spin_orbit_eV": 1.88, "magnetic_order": "none"}, "notes_on_the_results": {"notes": ["The remaining notes are on the crystal's structure and ground state.", "The crystal's relaxation moved far from the starting structure."]}, "run_times": {"this_property": ["HSE06 single point with band energies (12 atoms, 36 k-points, bands at 4 k-points): 23 s on 16 vCPUs (Intel Xeon).", "HSE06 single point (12 atoms, 12 k-points): 15 s on 16 vCPUs (Intel Xeon).", "HSE06+SOC single point (12 atoms, 12 k-points): 28 s on 16 vCPUs (AMD EPYC).", "Together these used 18 vCPU-minutes."]}}